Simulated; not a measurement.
{"formula": "La2AuGe2", "space_group": "C2/m", "property": "plasma frequency and Fermi velocity", "method": {"name": "r²SCAN", "program": "The DFT code and BoltzTraP2 26.3.1", "known_error": "In our tests on 28 metals, its plasma frequencies missed the measured ones by 13% in the median and were mostly too high, most of all in the magnets Fe and FeSn, at 1.7 and 2.6 times the measured."}, "notes": ["BoltzTraP2 interpolated the bands from 6522 irreducible k-points. The sums over the Fermi surface are at 300 K, without spin–orbit coupling. The plasma frequency is Drude's, unscreened. All electrons are taken to have one mean free path λ, which isn't calculated. Correlations that make electrons heavier are left out.", "These are the figures of the magnetic order that is given, and can change much with that order.", "The remaining notes are on the crystal's structure and ground state.", "r²SCAN can give a metal moments that are too large, or that the real one lacks, and can choose the wrong order."], "caution": "The crystal's structure or ground state is in some doubt; see the notes after the results.", "structure": {"cell": {"a": 11.37, "b": 4.517, "c": 11.26, "beta": 118.91}, "sites": [["La", "4i", 0.1003, 0, 0.4054], ["La", "4i", 0.289, 0, 0.8467], ["Au", "4i", 0.4402, 0, 0.1845], ["Ge", "4i", 0.0527, 0, 0.9254], ["Ge", "4i", 0.3819, 0, 0.389]], "relaxed_in": "r²SCAN", "starting_structure": "a calculated one from the Alexandria database"}, "values": {"plasma_frequency_eV": 1.36, "rms_fermi_velocity_1e5_m_per_s": 2.51, "resistivity_times_mean_free_path_1e-16_ohm_m2": 77.2, "lowest_plasma_frequency_eV": 1.29, "highest_plasma_frequency_eV": 1.44, "resistivity_times_mean_free_path_along_best_axis_1e-16_ohm_m2": 68.2, "resistivity_times_mean_free_path_along_worst_axis_1e-16_ohm_m2": 88.4}, "ground_state": {"method": "r²SCAN", "program": "dft", "energy_above_hull_meV_per_atom": 43, "magnetic_order": "antiferromagnetic", "kind_of_order_is_decided_in_this_method": false}, "notes_on_the_results": {"notes": ["The plasma frequency is 1.44 eV at 10° from c, 1.35 at 10° from the normal to the bc plane and 1.29 along b, with a root mean square of 1.36. On their own k-mesh, these sums have 0.28 states per eV and atom at the Fermi level.", "The resistivity times λ is 68.2 × 10⁻¹⁶ Ω m² along [10−1], 77.6 along [101] and 88.4 along b, with a harmonic mean of 77.2.", "The remaining notes are on the crystal's structure and ground state.", "The magnetic order is undecided, since the lowest states are too close to rank with confidence."]}, "run_times": {"this_property": ["r²SCAN single point with band energies, 25 runs (20 atoms, 256 k-points, spin-polarised): from 1.7 min (bands at 50 k-points) to 8.2 min (bands at 593 k-points) on 16 vCPUs (AMD EPYC), summing to 2.4 h.", "BoltzTraP2, band interpolation and Boltzmann transport, 5 runs (20 atoms, 18 bands): from 3 s (50 irreducible k-points) to 32 s (2,317 irreducible k-points) on 4 vCPUs (AMD EPYC), summing to 52 s.", "BoltzTraP2, band interpolation and Boltzmann transport (20 atoms, 18 bands, 6,522 irreducible k-points): 4.0 min on 32 vCPUs (AMD EPYC).", "Together these used 41 vCPU-hours."]}}